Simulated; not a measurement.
{"formula": "SrZnAsF", "space_group": "P4/nmm", "property": "point defect", "of": {"defect": "C on As's site"}, "method": {"name": "DD-RSH-CAM supercell at one k-point, with the atoms held where r²SCAN left them after a search in PBEsol, and corrected for its size", "program": "VASP 6.6.1, with our DFT code for the band gap and the permittivities, and pydefect 0.10.1 for the correction", "known_error": "Four deep acceptors' levels were 0.4 to 1.2 eV deeper than measured."}, "notes": ["Charges from +1 to −1 were calculated, in a supercell of 64 atoms whose images lie 11.6 Å apart. There, at one mean-value k-point, away from Γ, VASP relaxed seven defect structures with PBEsol, and then, with r²SCAN, the best at each charge that the defect held. A relaxation stops, often at its first step in the second functional, once it is predicted to gain under 4 meV more in the first or 8 meV in the second, and that gain is counted. One that runs out of steps may have up to 50 meV left. The size correction (after Kumagai and Oba) uses a static permittivity of 13.1 to 17.0 by axis.", "Only the nearest neighbours are listed, so longer bonds may be left out.", "In our tests on seven alkali halides, DD-RSH-CAM's gap was within 0.45 eV of the measured one in five, and 0.8 and 1.3 eV too wide in the two fluorides. So this gap may be too wide, and levels may lie nearer one edge or both than is given."], "values": {"host_band_gap_eV": 1.96, "stable_charges": [0, -1], "further_charges_may_be_stable": true, "transition_levels": [{"charges": "0/-1", "above_valence_band_eV": 0.7, "below_conduction_band_eV": 1.25}]}, "structure": {"origin_choice": 2, "cell": {"a": 4.099, "c": 9.124}, "sites": [["Sr", "2c", 0.25, 0.25, 0.3468], ["Zn", "2a", 0.75, 0.25, 0], ["As", "2c", 0.25, 0.25, 0.8318], ["F", "2b", 0.75, 0.25, 0.5]], "relaxed_in": "r²SCAN", "starting_structure": "a calculated one from the Materials Project"}, "ground_state": {"method": "r²SCAN", "program": "our DFT code", "energy_above_hull_meV_per_atom": 0, "magnetic_order": "none"}, "notes_on_the_results": {"notes": ["VASP then ran DD-RSH-CAM on two of the defect's structures and on the perfect cell, with the atoms held. Those are the states that were stable in r²SCAN or might become so, and the hybrid hasn't tested any other charge. The valence-band top is the perfect cell's highest level, moved by r²SCAN's step from its k-point to the true top, and the gap of 2.0 eV is DD-RSH-CAM's by our DFT code. DD-RSH-CAM's share of exact exchange falls from 100% at short range to 15% at long range, which is the inverse of the crystal's electronic permittivity, and is half way between at 0.4 Å.", "As the Fermi level rises through the gap, the defect's charge goes from 0 to −1. (0/−1) lies 0.70 eV above the valence-band top and 1.25 eV below the conduction-band bottom. No positive state was found to be stable in the gap (but no starting structure put a second hole into the first one's distortion).", "Counting from the valence-band top, the study from r²SCAN's energies, in HSE06's gap of 1.5 eV, has (0/−1) at 0.40 eV. That puts (0/−1) 1.10 eV below HSE06's conduction-band bottom. That study's energy at a charge of 0 isn't plain r²SCAN's, whose self-interaction tends to spread a carrier. The trapped hole's energy is taken from its orbital, as calculated in the same structure without that carrier.", "At a charge of −1, it has 4 Zn at 2.13 Å and 4 Sr at 3.38 Å, where As had 4 Zn at 2.56 Å and 4 Sr at 3.32 Å. At a charge of 0, with one unpaired electron and 68% of the atoms' spin on one C, it has 4 Zn at 2.10 Å, where As had 4 Zn at 2.56 Å and 4 Sr at 3.32 Å (of which 4 Sr are now 3.61 Å away), and lies 0.5 Å off the site.", "With self-interaction taken out, the study in r²SCAN traps a hole 0.40 eV from the valence-band top, at a charge of 0. Methods can differ by half an eV or more on such a carrier, even on one structure.", "The remaining notes are on the crystal's structure and ground state.", "At its size, the gap in r²SCAN is typically 20 to 40% too narrow, by our tests, and can be under half the real one."]}, "run_times": {"this_property": ["Our DFT code, r²SCAN DFPT permittivity and Born charges with their ground state (8 atoms, 144 k-points, 1,152-point k-mesh for the density and further k-points of its own for the field's response): 59 s on 16 vCPUs (AMD EPYC).", "Our DFT code, RPA@r²SCAN dielectric matrix at one q-point with its ground state (8 atoms, 4 k-points, 639 empty bands, 150 eV screening cutoff): 10 s on 16 vCPUs (AMD EPYC).", "Our DFT code, DD-RSH-CAM single point (8 atoms, 147 k-points): 42 s on 16 vCPUs (AMD EPYC).", "Our DFT code, r²SCAN single point (8 atoms, 64 k-points): 6 s on 4 vCPUs (AMD EPYC).", "Our DFT code, HSE06 single point (8 atoms, 147 k-points): 24 s on 16 vCPUs (AMD EPYC).", "Our DFT code, r²SCAN single point with band energies (8 atoms, 128 k-points, bands at 4 k-points): 12 s on 4 vCPUs (Intel Xeon).", "Our DFT code, r²SCAN DFPT Γ-point phonons, permittivity and Born charges with their ground state (8 atoms, 144 k-points, 1,152-point k-mesh for the density and further k-points of its own for the field's response): 74 s on 16 vCPUs (AMD EPYC).", "pydefect, finite-size charge corrections, 10 runs: 2 to 3 s each on 4 vCPUs (Intel Xeon), summing to 22 s.", "Its runs, timed or not, include those on the perfect crystal, and the semilocal search for the defect's structures."]}}